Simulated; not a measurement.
{"material": "amorphous As₃₇Ge₂₃Te₄₀", "family": "selector and phase-change alloys", "design": {"base": "Te", "second": "As", "second_percent": 37, "third": "Ge", "third_percent": 23, "fourth": null, "fourth_percent": 0}, "nominal_atomic_percent": {"As": 37.0, "Ge": 23.0, "Te": 40.0}, "method": "One cell of this glass, which learned potentials quenched from the melt and DFT then relaxed. One cell's values scatter about the glass's. The melts were cooled under a load, which was chosen to bring six trial glasses near their measured densities. So fast a quench leaves more disorder than a real glass has, and the composition may really crystallise or unmix. VASP then calculated the cells in r²SCAN+rVV10 at one k-point, without spin. A cell counts as relaxed if no force is over 0.15 eV/Å. A learned potential proposes how the ions follow a strain or a field, and directions in which it slides are pinned. That can leave one cell's modulus a fifth too high. The moduli are Voigt's averages, an upper bound. Neighbours are counted within 0.4 Å of the sum of their covalent radii but not across four-membered rings, and their means are over the atoms. The mean bond length averages each kind of bond's median. The formation energy is from the elements' crystals and molecules, whose runs had their own cutoff and k-meshes, with no correction. The electrons' responses are plain r²SCAN's. The spectrum is of independent electrons on a finer mesh, with the empty bands raised by HSE06's shift. Tauc's line is fitted where α is 100,000 to 400,000 per cm. The index is at 1550 nm, from that spectrum alone. The index leaves out the defects' absorption, below the Tauc gap or under 0.25 eV in r²SCAN. A nearly gapless cell's index can be a fifth from the others'.", "check_against_measurements": {"summary": "Against measurements on chalcogenide films and glasses, this method's mean error, and its root-mean-square error in a change, were: density 3% low and 4% (32 cases, and 1 with no value); Young's modulus 14% low and 20% (32 cases); index 7% high and 11% (18 cases); dielectric constant κ 4% high and 24% (8 cases, and 2 with no value); Tauc gap 22% low and 29% (27 cases). Over amorphous materials of all sorts, they were 1% high and 2% for 50 bond lengths, and 1% high and 13% for 53 coordination numbers. Between like materials the Tauc gap did no better than predicting no change. There were too few cases to judge dielectric constant κ. No formation energy or thermal conductivity was compared.", "properties": {"density": {"bar": "met", "least_change_taken_as_resolved": "10%"}, "Young's modulus": {"bar": "missed, with an error in a change of 20%, against a bar of 13% and 44% for predicting no change", "least_change_taken_as_resolved": "22%"}, "refractive index": {"bar": "missed, with an error in a change of 11%, against a bar of 3.5% and 22% for predicting no change", "least_change_taken_as_resolved": "13%"}, "mean bond length": {"bar": "missed, with an error in a change of 2.7% among films, against a bar of 2% and 22% for predicting no change", "least_change_taken_as_resolved": "4%"}, "mean coordination number": {"bar": "missed, with an error in a change of 13% (15% among films), against a bar of 10% and 69% for predicting no change", "least_change_taken_as_resolved": "17%"}}, "failed": {"Tauc gap, between like materials": "an error in a change of 29%, against a bar of 9% and 24% for predicting no change"}}, "atoms_in_the_cell": {"As": 38, "Ge": 23, "Te": 41}, "density_g_per_cm3": 5.234, "youngs_modulus_gpa": 25.634, "mean_coordination": 2.824, "mean_bond_length_angstrom": 2.586, "formation_energy_ev_per_atom": 0.078, "bulk_modulus_gpa": 21.68, "shear_modulus_gpa": 9.837, "failures": [], "structure_from_the_learned_potential": {"cubic_cell_side_angstrom": 14.582, "positions_angstrom": {"As": [[13.454, 3.851, 13.331], [14.174, 8.727, 2.946], [8.218, 11.354, 6.865], [11.028, 9.251, 5.004], [11.56, 8.584, 13.665], [11.213, 12.641, 12.045], [9.266, 7.882, 6.173], [8.1, 9.162, 8.015], [0.517, 9.146, 0.616], [3.897, 10.784, 1.142], [2.774, 10.262, 12.314], [3.795, 5.133, 14.218], [1.515, 11.679, 3.061], [1.846, 5.084, 12.708], [1.339, 2.424, 0.869], [2.983, 8.566, 0.544], [1.524, 9.529, 4.266], [0.202, 5.531, 14.541], [6.782, 2.987, 14.309], [4.088, 12.206, 9.11], [3.709, 13.621, 13.183], [3.775, 2.21, 1.3], [4.414, 2.851, 13.609], [12.778, 0.661, 6.507], [6.105, 4.268, 10.752], [4.269, 9.061, 10.757], [0.341, 7.722, 11.393], [8.963, 11.716, 12.486], [14.392, 6.215, 2.915], [4.684, 11.358, 13.439], [3.028, 9.942, 8.817], [0.569, 0.045, 0.691], [5.695, 11.428, 6.951], [12.791, 0.276, 14.409], [5.672, 3.823, 7.08], [10.08, 8.47, 2.792], [11.296, 9.942, 1.171], [1.081, 2.712, 12.999]], "Ge": [[0.822, 5.892, 8.417], [8.083, 3.395, 12.062], [12.583, 10.589, 12.552], [10.339, 1.551, 3.174], [8.293, 7.234, 11.313], [7.082, 3.263, 3.714], [6.125, 9.827, 1.684], [0.952, 1.065, 8.122], [12.523, 2.571, 0.605], [9.064, 2.08, 6.859], [8.013, 13.969, 13.155], [2.506, 12.924, 4.942], [3.109, 8.102, 2.965], [10.909, 12.954, 9.485], [3.437, 3.642, 8.186], [7.12, 0.617, 0.63], [11.976, 0.581, 8.84], [9.223, 5.633, 0.248], [14.505, 0.294, 3.032], [13.866, 7.622, 13.643], [9.13, 10.689, 0.201], [12.585, 7.641, 6.182], [13.495, 12.894, 6.338]], "Te": [[14.01, 0.974, 10.346], [4.71, 3.382, 4.713], [2.127, 12.46, 10.999], [6.674, 1.486, 7.803], [7.801, 11.783, 2.228], [9.966, 2.963, 0.621], [1.086, 3.757, 6.871], [9.08, 4.08, 5.166], [10.879, 6.633, 7.847], [10.04, 5.237, 11.989], [7.482, 8.656, 14.328], [6.026, 10.996, 10.443], [10.319, 0.003, 5.692], [11.0, 13.906, 1.534], [13.64, 5.612, 10.317], [10.715, 2.878, 8.709], [11.032, 6.139, 2.147], [13.701, 9.772, 10.364], [2.041, 0.85, 4.43], [6.759, 4.893, 1.689], [7.601, 0.739, 3.254], [12.984, 5.395, 5.053], [9.709, 9.236, 10.118], [1.339, 12.397, 7.248], [5.728, 6.124, 12.641], [3.217, 1.461, 9.581], [14.387, 11.557, 14.269], [9.381, 1.078, 11.671], [8.324, 13.075, 8.9], [2.299, 5.754, 3.642], [3.264, 6.001, 9.341], [13.509, 12.413, 3.682], [4.653, 14.28, 1.216], [4.594, 9.053, 6.895], [5.67, 8.086, 3.573], [5.103, 12.673, 4.723], [5.808, 14.572, 11.836], [13.161, 2.547, 3.211], [0.343, 8.197, 7.266], [7.331, 5.941, 9.168], [11.864, 11.284, 7.649]]}}, "structure_relaxed_by_dft": {"cubic_cell_side_angstrom": 14.57, "positions_angstrom": {"As": [[13.422, 4.039, 13.374], [14.274, 8.44, 2.938], [8.078, 11.312, 6.78], [11.054, 9.163, 4.961], [11.691, 8.576, 13.626], [11.162, 12.614, 11.933], [9.238, 7.803, 6.082], [7.967, 9.088, 7.889], [0.707, 9.305, 0.784], [3.925, 10.763, 1.215], [2.711, 10.153, 12.401], [3.852, 5.093, 14.234], [1.528, 11.567, 2.955], [1.932, 5.114, 12.664], [1.346, 2.474, 0.796], [3.084, 8.475, 0.694], [1.479, 9.474, 4.32], [0.314, 5.634, 14.505], [6.817, 3.111, 14.334], [3.917, 12.201, 9.288], [3.582, 13.612, 13.202], [3.773, 2.225, 1.23], [4.509, 2.816, 13.529], [12.757, 0.512, 6.45], [6.003, 4.3, 10.795], [4.213, 8.977, 10.803], [0.444, 7.797, 11.4], [8.908, 11.748, 12.47], [0.105, 5.97, 3.032], [4.593, 11.363, 13.489], [2.904, 9.907, 8.912], [0.529, 0.102, 0.544], [5.554, 11.551, 6.987], [12.729, 0.475, 14.329], [5.704, 3.708, 7.047], [10.177, 8.457, 2.683], [11.412, 9.985, 1.087], [0.997, 2.801, 12.907]], "Ge": [[0.801, 5.886, 8.374], [7.961, 3.336, 12.056], [12.577, 10.621, 12.436], [10.348, 1.565, 3.106], [8.286, 7.225, 11.321], [7.083, 3.289, 3.71], [6.183, 9.92, 1.75], [1.028, 1.078, 8.288], [12.52, 2.743, 0.696], [9.102, 2.009, 6.922], [7.923, 13.979, 13.064], [2.549, 12.868, 4.825], [3.228, 8.146, 3.134], [10.838, 12.828, 9.414], [3.449, 3.652, 8.148], [7.016, 0.71, 0.447], [12.017, 0.394, 8.807], [9.074, 5.597, 0.408], [14.448, 0.197, 2.906], [14.07, 7.823, 13.731], [9.204, 10.72, 0.171], [12.554, 7.518, 6.129], [13.434, 12.708, 6.283]], "Te": [[13.993, 0.838, 10.406], [4.74, 2.869, 4.792], [1.951, 12.353, 11.134], [6.74, 1.42, 7.928], [7.924, 11.801, 2.216], [9.944, 2.978, 0.636], [1.069, 3.736, 6.836], [8.951, 4.073, 5.347], [10.806, 6.565, 7.808], [9.947, 5.108, 11.916], [7.486, 8.72, 14.354], [5.947, 10.91, 10.411], [10.295, 14.478, 5.681], [11.04, 13.963, 1.475], [13.66, 5.688, 10.36], [10.815, 2.722, 8.76], [11.202, 6.192, 1.977], [13.711, 9.73, 10.266], [1.954, 0.783, 4.342], [6.909, 5.363, 2.27], [7.693, 0.766, 3.017], [13.074, 5.248, 5.074], [9.534, 9.287, 9.948], [1.329, 12.296, 7.112], [5.724, 6.154, 12.695], [3.115, 1.727, 9.864], [14.26, 11.959, 13.846], [9.216, 1.056, 11.486], [8.262, 12.981, 8.846], [2.598, 5.742, 3.834], [3.293, 6.075, 9.139], [13.537, 12.274, 3.557], [4.634, 14.279, 1.223], [4.425, 9.183, 6.865], [5.719, 8.498, 3.886], [5.163, 12.827, 4.735], [5.658, 14.496, 11.787], [13.229, 2.461, 3.305], [0.321, 8.175, 7.147], [7.122, 6.008, 9.183], [11.776, 11.108, 7.633]]}}, "run_times": ["melt and quench on a learned NEP in LAMMPS, and an anneal on PET-MAD-S 1.6, 6 runs (97 to 102 atoms): 701 to 831 s each on 4 vCPUs (Intel Xeon).", "r²SCAN+rVV10 relaxation in VASP, 6 runs (97 to 102 atoms): 535 to 1,782 s each on 16 vCPUs (AMD EPYC).", "r²SCAN response to a field in VASP, with no result: 3,535 s on 16 vCPUs (AMD EPYC).", "r²SCAN+rVV10 elastic constants in VASP, 6 runs (97 to 102 atoms): 608 to 1,398 s each on 16 vCPUs (AMD EPYC, Intel Xeon).", "HSE06 levels in VASP, 4 runs (97 to 102 atoms): 117 to 330 s each on 16 vCPUs (AMD EPYC, Intel Xeon).", "r²SCAN optical spectrum in VASP, 4 runs (97 to 102 atoms): 320 to 571 s each on 16 vCPUs (AMD EPYC, Intel Xeon).", "r²SCAN response to a field in VASP, 3 runs (98 to 102 atoms): 1,262 to 2,801 s each on 16 vCPUs (AMD EPYC).", "r²SCAN+rVV10 force constants in VASP, 3 runs (98 to 102 atoms): 368 to 598 s each on 16 vCPUs (AMD EPYC, Intel Xeon)."]}